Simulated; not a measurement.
{"formula": "Ba2AlSbTe5", "space_group": "Cmc2_1", "property": "effective masses", "method": {"name": "r²SCAN+rVV10 without spin–orbit coupling or phonons, as the bare bands' conductivity masses, averaged over each edge's carriers at 300 K", "program": "The DFT code and BoltzTraP2 26.3.1", "known_error": "In our tests against HSE06 with spin–orbit coupling, r²SCAN's mean masses were 8% off for the electrons of 12 semiconductors and 13% off for the holes of nine, which were mostly too light."}, "notes": ["A carrier's mass is the harmonic mean over directions.", "The distance to the next band is the least at one k-point, among the states within 0.1 eV of the edge.", "Spin–orbit coupling on its heavy atoms can change the masses markedly.", "Coordinates of k are in the reciprocal axes of the conventional cell.", "The remaining notes are on the crystal's structure and ground state.", "The gap in r²SCAN+rVV10 is typically 20 to 30% too narrow, by our tests."], "caution": "The crystal's structure or ground state is in some doubt; see the notes after the results.", "structure": {"cell": {"a": 4.49, "b": 20.324, "c": 13.985}, "sites": [["Ba", "4a", 0, 0.1127, 0], ["Ba", "4a", 0, 0.1277, 0.3718], ["Al", "4a", 0, 0.4361, 0.2507], ["Sb", "4a", 0, 0.2118, 0.6608], ["Te", "4a", 0, 0.0452, 0.645], ["Te", "4a", 0, 0.2836, 0.0169], ["Te", "4a", 0, 0.3132, 0.3168], ["Te", "4a", 0, 0.3523, 0.684], ["Te", "4a", 0, 0.5022, 0.4087]], "relaxed_in": "r²SCAN+rVV10", "starting_structure": "a calculated one from the Alexandria database"}, "values": {"electron_mass_mₑ": 0.4, "electron_masses_by_direction_mₑ": {"along a": 0.16, "along c": 1.1, "along b": 2.2}, "electron_density_of_states_mass_mₑ": 0.65, "effective_density_of_conduction_states_at_300_K_per_cm3": 1.3e+19, "conduction_bottom_at": "Γ", "distance_to_the_next_conduction_band_eV": 0.0, "hole_mass_mₑ": 0.53, "hole_masses_by_direction_mₑ": {"along a": 0.35, "along c": 0.42, "along b": 2.1}, "hole_density_of_states_mass_mₑ": 0.95, "effective_density_of_valence_states_at_300_K_per_cm3": 2.3e+19, "valence_top_at": "near k = (0.24, 1, 0)", "distance_to_the_next_valence_band_eV": 0.32}, "ground_state": {"method": "r²SCAN+rVV10", "program": "dft", "energy_above_hull_meV_per_atom": 20, "magnetic_order": "none"}, "notes_on_the_results": {"notes": ["The remaining notes are on the crystal's structure and ground state.", "The crystal lies 20 meV per atom above another structure of this formula, one built by analogy with a form of Ba₂GaSbTe₅, in space group Pnma."]}, "run_times": {"this_property": ["r²SCAN+rVV10 single point with band energies, 6 runs (18 atoms, 20 k-points): from 14 s (bands at 26 k-points) to 2.2 min (bands at 320 k-points) on 16 vCPUs (AMD EPYC), summing to 7.2 min.", "BoltzTraP2, band interpolation and Boltzmann transport (18 atoms, 6 bands, 626 irreducible k-points): 11 s on 4 vCPUs (AMD EPYC).", "Together these used 1.9 vCPU-hours."]}}